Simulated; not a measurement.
{"formula": "K3Cu3Ta2S8", "space_group": "C2/c", "property": "effective masses", "method": {"name": "r²SCAN+rVV10 without spin–orbit coupling or phonons, as the bare bands' conductivity masses, averaged over each edge's carriers at 300 K", "program": "The DFT code and BoltzTraP2 26.3.1"}, "notes": ["A carrier's mass is the harmonic mean over directions.", "The distance to the next band is the least at one k-point, among the states within 0.1 eV of the edge.", "Spin–orbit coupling on its heavy atoms can change the masses markedly.", "Coordinates of k are in the reciprocal axes of the conventional cell.", "The remaining notes are on the crystal's structure and ground state.", "r²SCAN+rVV10 puts Cu's and Ag's filled d levels too high, so such a compound's gap is typically 0.6 to 1.1 eV too narrow, and can close."], "caution": "Some of these results are doubtful; see the notes after them.", "values": {"electron_mass_mₑ": 3.9, "electron_masses_by_direction_mₑ": {"along b": 2.2, "at 10° from the normal to the bc plane": 4.1, "at 10° from c": 16}, "electron_density_of_states_mass_mₑ": 4.9, "effective_density_of_conduction_states_at_300_K_per_cm3": 2.7e+20, "conduction_bottom_at": "zone-boundary point k = (1, 0, 0)", "distance_to_the_next_conduction_band_eV": 0.0, "hole_mass_mₑ": 2.9, "hole_masses_by_direction_mₑ": {"along b": 1.0, "at 8° from the normal to the bc plane": 24, "at 8° from c": 44}, "hole_density_of_states_mass_mₑ": 5.3, "effective_density_of_valence_states_at_300_K_per_cm3": 3.1e+20, "valence_top_at": "near k = (0, 0.5, 0)", "distance_to_the_next_valence_band_eV": 0.0}, "structure": {"cell": {"a": 23.325, "b": 5.51, "c": 14.196, "beta": 121}, "sites": [["K", "4a", 0, 0, 0], ["K", "8f", 0.1898, 0.4669, 0.0932], ["Cu", "4e", 0, 0.7261, 0.25], ["Cu", "8f", 0.1231, 0.2217, 0.2816], ["Ta", "8f", 0.1269, 0.2785, 0.7807], ["S", "8f", 0.038, 0.4837, 0.1591], ["S", "8f", 0.0916, 0.0425, 0.8753], ["S", "8f", 0.1575, 0.0262, 0.6866], ["S", "8f", 0.2125, 0.4727, 0.3929]], "relaxed_in": "r²SCAN+rVV10", "starting_structure": "a calculated one from the Materials Project"}, "ground_state": {"method": "r²SCAN+rVV10", "program": "dft", "energy_above_hull_meV_per_atom": 0, "magnetic_order": "none"}, "notes_on_the_results": {"on_the_method": {"known_error": "We have no test on bands as narrow as its electrons', whose masses depend strongly on the functional, and whose real carriers often hop as small polarons, while in our tests the holes' masses of nine semiconductors were 13% off HSE06's."}}, "run_times": {"this_property": ["r²SCAN+rVV10 single point with band energies, 6 runs (32 atoms, 16 k-points): from 12 s (bands at 2 k-points) to 99 s (bands at 320 k-points) on 16 vCPUs (AMD EPYC), summing to 6.2 min.", "BoltzTraP2, band interpolation and Boltzmann transport (32 atoms, 18 bands, 447 irreducible k-points): 5 s on 4 vCPUs (Intel Xeon).", "Together these used 99 vCPU-minutes."]}}